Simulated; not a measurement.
{"formula": "S2BrCl", "space_group": "P1", "property": "effective masses", "method": {"name": "r²SCAN+rVV10 without spin–orbit coupling or phonons, as the bare bands' conductivity masses, averaged over each edge's carriers at 300 K", "program": "The DFT code and BoltzTraP2 26.3.1"}, "notes": ["A carrier's mass is the harmonic mean over directions.", "The distance to the next band is the least at one k-point, among the states within 0.1 eV of the edge.", "Values are capped at 50 mₑ. A heavier mass is only rough, and the interpolation's noise can make it far too light.", "Coordinates of k are in the reciprocal axes of the conventional cell.", "The remaining notes are on the crystal's structure and ground state.", "In a crystal of molecules, the gap in r²SCAN+rVV10 was typically 35 to 45% narrower than by G₀W₀ in our tests."], "caution": "Some of these results are doubtful; see the notes after them.", "structure": {"cell": {"a": 4.081, "b": 7.398, "c": 7.911, "alpha": 89.05, "beta": 83.23, "gamma": 89.24}, "sites": [["S", "1a", 0, 0, 0], ["S", "1a", 0.149, 0.5501, 0.6596], ["S", "1a", 0.4522, 0.6855, 0.5013], ["S", "1a", 0.6876, 0.1467, 0.1416], ["Br", "1a", 0.5544, 0.9564, 0.6102], ["Br", "1a", 0.9427, 0.3134, 0.3288], ["Cl", "1a", 0.0527, 0.7476, 0.1168], ["Cl", "1a", 0.4045, 0.3913, 0.8272]], "relaxed_in": "r²SCAN+rVV10", "starting_structure": "a calculated one from the Alexandria database"}, "values": {"electron_mass_mₑ": 2.0, "electron_masses_by_direction_mₑ": {"at 15° from a": 0.92, "at 15° from the normal to the ab plane": 2.5, "along b": "over 50"}, "electron_density_of_states_mass_mₑ": 3.7, "effective_density_of_conduction_states_at_300_K_per_cm3": 1.8e+20, "conduction_bottom_at": "near k = (0.01, 0.22, −0.02)", "distance_to_the_next_conduction_band_eV": 0.23, "hole_mass_mₑ": 3.1, "hole_masses_by_direction_mₑ": {"at 14° from [1−11]": 1.6, "at 7° from [110]": 4.2, "at 24° from [1−1−1]": 9.7}, "hole_density_of_states_mass_mₑ": 5.3, "effective_density_of_valence_states_at_300_K_per_cm3": 3.1e+20, "valence_top_at": "Γ", "distance_to_the_next_valence_band_eV": 0.05}, "ground_state": {"method": "r²SCAN+rVV10", "program": "dft", "energy_above_hull_meV_per_atom": 25, "magnetic_order": "none"}, "notes_on_the_results": {"notes": ["The conduction band comes within 0.02 eV of its bottom at Γ too.", "Electrons, whose edge lies at a point near k = (0.01, 0.22, −0.02): 0.92 mₑ at 15° from a, 2.54 at 15° from the normal to the ab plane and 52 along b, with a harmonic mean of 2.01. Their band comes within 0.02 eV of that edge at Γ, where the gap counts as direct. Their density-of-states mass, with all bands and valleys, is 3.66 mₑ. At the edge's own wavevector, the next band lies 0.46 eV higher. Among the states within 0.1 eV of the edge, that vertical distance falls to about 0.23 eV.", "With spin–orbit coupling the valence top is at a point near k = (−0.1, 0.34, 0.23), so the holes' masses may differ from these.", "The remaining notes are on the crystal's structure and ground state.", "The crystal's relaxation moved far from the starting structure."], "on_the_method": {"known_error": "We have no test on crystals of molecules or on bands as narrow as its holes', whose masses depend strongly on the functional, and whose real carriers often hop as small polarons."}}, "run_times": {"this_property": ["r²SCAN+rVV10 single point with band energies, 5 runs (8 atoms, 48 k-points): from 12 s (bands at 267 k-points) to 25 s (bands at 114 k-points) on 16 vCPUs (Intel Xeon), summing to 93 s.", "r²SCAN+rVV10 single point with band energies (8 atoms, 48 k-points, bands at 1 k-point): 8 s on 4 vCPUs (Intel Xeon).", "BoltzTraP2, band interpolation and Boltzmann transport (8 atoms, 5 bands, 646 irreducible k-points): 8 s on 4 vCPUs (AMD EPYC).", "Together these used 26 vCPU-minutes."]}}